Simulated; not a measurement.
{"material": "amorphous SiO₂/largely crystalline HfO₂ with an oxide layer of Y, at 10.9×10¹⁴ cations/cm²", "family": "thinner and thicker dipole layers between amorphous silica and largely crystalline hafnia", "design": {"dopant": "Y", "codopant": null, "share": 50, "cations": 12}, "added_cations_1e14_per_cm2": {"Y": 10.88}, "method": "Learned potentials made this structure. NEP89 quenched the two films, and PET-MAD relaxed them, and then, with every mass set to 25 u, melted the middle of the stack at 5000 K, held it at 3200 K for 4.5 ps, cooled it to 1400 K in 9 ps and then to 100 K, and relaxed it. r²SCAN at 500 eV (PAW, Γ point, dipole correction) then relaxed it for up to 12 steps, towards 0.12 eV/Å. Atoms tagged 0 stayed where the potentials put them, and those tagged 2 moved as one body. The undoped stacks' and crystalline oxides' values were calculated beforehand in the DFT code, with the same PAW files. A threshold shift is the vacuum step of a blank, which is the same stack with a layer of HfO₂, less this stack's. The blank's layer has as many cations as this one. What HSE06 adds to the blank is taken from a blank with eight. No cell was tested for whether bonds still join the silica to the hafnia.", "check_against_measurements": "At this dose the method failed its check. With La, Al and Y, mean shifts from the blank were 0.37 V off, where predicting no shift gives 0.29, though the three came out in the measured order. From the stack with no layer, which wasn't the check's zero, they were 0.20 V off. The measured values were interpolated or scaled from other doses, and the other elements and quantities are unchecked at this one. Measured with Y alone, in other stacks: −0.14 V for 0.1 nm of its oxide, and −0.22 V for 0.7 nm (Zheng et al., IEEE Transactions on Electron Devices, 2022).", "limits": "There is no silicon channel, gate metal or fixed charge, and the layer was put at the interface by hand. The potentials have no explicit long-range electrostatics. PET-MAD's energies favour large dipoles more than r²SCAN's do, so it probably exaggerates differences between layers. The slab's free faces can set its gap. The melt's height is fixed by an assumed volume for each oxide, which the added thickness mostly repeats.", "note": "This is one small glass. Its step scatters from glass to glass by 0.6 to 1.2 V, depending on the layer, so only the mean of many is a prediction. A state's shares are as the DFT code divides it among the atoms, and another division would give other shares.", "zero_of_the_shifts": "The blank only adds HfO₂ to HfO₂, which should shift nothing, yet its vacuum step lies 0.41 ± 0.05 V from that of the stack with no layer, for an unknown cause. So the zero of these shifts is unsure by about that much, and those from the blank were mostly more negative than the measured ones.", "threshold_shift_of_all_cells_V": {"mean": -0.667, "standard_error": 0.079, "cells": 128, "mean_from_the_stack_with_no_layer": -0.257}, "r2SCAN": {"vacuum_step_hafnia_less_silica_eV": -2.966, "slab_gap_eV": 3.247, "highest_filled_state_shares": {"O": 0.96, "Si": 0.03, "Hf": 0.0, "Y": 0.02}, "lowest_empty_state_shares": {"O": 0.39, "Si": 0.0, "Hf": 0.61, "Y": 0.0}, "threshold_shift_V": 1.513, "largest_force_left_eV_per_angstrom": 0.147, "dopants": {"Y": {"effective_coordination_number": 5.41, "oxygen_bond_angstrom": 2.262, "share_of_its_oxygens_on_Si": 0.4, "share_of_its_oxygens_on_Hf": 0.53}}, "Si_O_Si_bridges": 41, "oxygens_on_one_Si": 14, "O_O_bonds": 0}, "structure_from_the_learned_potentials": {"cell_angstrom": [10.5, 10.5, 30.0], "elements": "O Si O Si O O Si Si O Si O Si O O O O Si O O O O Si Si O O O Si O O O O O Si O O O O Si O O O O Si O O Si Si Si O O O Si O O Si O O O O O O Si Si O O O O O Si Si Si Si O O O O O Hf O Hf O Hf O O O O Hf O O O Hf O O O Hf Hf O O O O O Hf O O O Hf O O O O O Hf Hf Hf Hf Hf Hf O O Hf O O O O Hf Hf O Hf O O Hf O Hf O O O O Hf Hf Hf O O O O O O O Y O O Y O O Y Y Y O O O O Y O Y O O Y Y O Y O Y O O Y", "tags": "110001111000001110101000011001101010100010010100000011001001111111111100121211121111221212211211111221221222122112122122212212122222111122121211111111111111111111111111111111", "positions_angstrom": [[1.862, 10.033, 15.283], [9.798, 4.826, 10.788], [5.775, 4.204, 5.314], [0.482, 7.724, 5.958], [7.397, 4.171, 7.324], [2.91, 3.819, 9.732], [5.666, 9.37, 10.794], [2.196, 1.128, 11.386], [2.936, 6.119, 12.283], [7.151, 4.893, 5.877], [1.87, 5.605, 8.193], [2.647, 4.184, 8.203], [4.549, 8.046, 6.215], [10.038, 4.964, 7.189], [7.011, 2.846, 9.434], [8.185, 4.812, 11.086], [6.237, 6.731, 9.625], [0.224, 9.252, 5.413], [7.65, 7.517, 9.325], [6.677, 8.81, 7.328], [5.554, 7.729, 10.723], [1.114, 0.074, 5.866], [10.056, 5.0, 5.558], [2.691, 8.866, 8.119], [0.391, 0.531, 7.234], [0.941, 2.146, 11.451], [2.347, 7.594, 12.222], [0.072, 7.45, 7.533], [1.223, 1.496, 5.085], [9.916, 3.456, 9.915], [1.854, 0.184, 12.674], [8.544, 4.627, 5.053], [2.862, 9.372, 9.664], [0.797, 4.043, 5.077], [0.143, 4.776, 12.133], [3.434, 2.932, 5.369], [6.889, 9.947, 9.854], [5.918, 7.465, 6.846], [4.088, 4.281, 7.468], [10.306, 6.548, 5.075], [2.466, 8.204, 10.707], [8.363, 1.619, 7.419], [0.286, 5.98, 8.214], [8.88, 1.788, 11.881], [2.669, 10.062, 5.919], [7.801, 6.384, 14.654], [9.507, 0.617, 8.041], [7.537, 9.067, 8.674], [5.611, 6.534, 8.139], [2.092, 7.518, 5.906], [8.942, 9.605, 8.146], [4.738, 3.371, 6.272], [7.02, 7.798, 15.023], [9.852, 0.959, 9.569], [7.131, 2.637, 7.809], [1.788, 3.089, 7.331], [10.204, 5.988, 9.718], [5.706, 2.26, 7.042], [6.842, 6.506, 5.91], [8.469, 6.064, 16.13], [2.051, 0.234, 10.031], [9.958, 2.06, 10.727], [2.661, 10.087, 13.925], [5.907, 5.245, 10.239], [3.168, 8.594, 13.318], [5.816, 9.919, 12.296], [6.678, 5.3, 14.279], [4.377, 9.861, 9.959], [6.892, 3.954, 10.643], [10.181, 7.827, 13.805], [1.808, 2.898, 5.693], [3.081, 8.616, 6.553], [5.98, 9.645, 16.99], [2.014, 8.965, 24.943], [1.802, 2.569, 20.764], [5.514, 8.963, 24.938], [7.17, 8.268, 19.323], [0.27, 6.489, 20.868], [8.992, 0.124, 21.264], [3.765, 2.565, 24.505], [3.566, 3.849, 13.863], [3.595, 1.55, 20.766], [5.458, 8.034, 21.102], [4.148, 3.054, 19.606], [3.767, 4.035, 23.114], [7.266, 4.034, 23.123], [5.532, 4.365, 18.753], [2.023, 6.522, 24.887], [2.003, 5.376, 21.266], [0.264, 4.038, 23.126], [7.264, 2.561, 24.509], [9.257, 7.876, 20.716], [5.547, 0.64, 21.104], [9.014, 6.521, 24.894], [3.849, 6.805, 20.831], [0.326, 1.258, 20.804], [0.278, 10.341, 19.235], [0.03, 5.355, 19.139], [1.843, 7.836, 20.663], [2.018, 3.713, 24.934], [7.268, 1.308, 22.923], [8.918, 9.353, 19.414], [3.773, 6.563, 22.928], [0.257, 1.312, 22.928], [8.957, 6.768, 13.571], [5.517, 5.152, 23.411], [0.262, 9.283, 23.129], [7.267, 6.561, 22.932], [5.55, 5.482, 21.23], [3.763, 9.283, 23.122], [9.012, 3.712, 24.942], [8.759, 4.186, 19.412], [3.445, 6.93, 17.427], [3.766, 7.814, 24.515], [2.111, 9.319, 19.35], [0.264, 7.816, 24.522], [9.014, 5.153, 23.418], [2.014, 0.052, 21.28], [5.516, 1.269, 24.875], [7.265, 7.813, 24.519], [3.763, 1.308, 22.923], [5.397, 5.965, 17.35], [7.267, 9.28, 23.124], [5.516, 6.519, 24.888], [10.305, 2.662, 16.509], [0.263, 2.565, 24.513], [9.309, 2.586, 20.549], [5.515, 10.397, 23.406], [0.266, 6.564, 22.937], [9.012, 8.964, 24.947], [2.013, 10.4, 23.411], [5.512, 3.711, 24.935], [7.135, 6.83, 20.844], [9.272, 8.36, 17.71], [1.084, 2.561, 17.951], [8.955, 5.361, 21.287], [2.013, 1.273, 24.879], [9.013, 10.4, 23.412], [7.431, 1.534, 20.8], [2.018, 5.154, 23.412], [3.526, 0.28, 19.21], [9.011, 1.27, 24.886], [6.918, 3.197, 19.839], [9.174, 0.842, 16.362], [9.64, 9.344, 14.097], [4.088, 0.289, 14.283], [1.674, 8.238, 17.69], [0.121, 6.163, 16.857], [0.394, 7.505, 15.235], [8.743, 3.356, 17.61], [0.109, 9.512, 16.259], [3.83, 5.606, 19.22], [5.994, 3.301, 11.809], [1.214, 3.846, 13.705], [7.164, 7.439, 17.252], [5.195, 8.872, 14.716], [0.17, 2.109, 14.532], [0.767, 7.733, 12.623], [2.247, 5.424, 17.21], [3.557, 1.92, 11.701], [2.118, 4.093, 19.132], [4.095, 7.201, 15.585], [3.906, 4.301, 11.523], [6.926, 1.293, 14.602], [7.491, 0.429, 19.105], [4.912, 4.816, 15.332], [9.009, 0.916, 13.833], [3.874, 8.156, 19.084], [6.992, 1.311, 16.76], [0.302, 4.413, 15.631], [5.484, 9.661, 19.29], [7.327, 5.649, 19.118], [5.649, 3.285, 17.068], [5.378, 1.506, 12.967]]}, "structure_after_r2SCAN": {"cell_angstrom": [10.5, 10.5, 30.0], "elements": "O Si O Si O O Si Si O Si O Si O O O O Si O O O O Si Si O O O Si O O O O O Si O O O O Si O O O O Si O O Si Si Si O O O Si O O Si O O O O O O Si Si O O O O O Si Si Si Si O O O O O Hf O Hf O Hf O O O O Hf O O O Hf O O O Hf Hf O O O O O Hf O O O Hf O O O O O Hf Hf Hf Hf Hf Hf O O Hf O O O O Hf Hf O Hf O O Hf O Hf O O O O Hf Hf Hf O O O O O O O Y O O Y O O Y Y Y O O O O Y O Y O O Y Y O Y O Y O O Y", "tags": "110001111000001110101000011001101010100010010100000011001001111111111100121211121111221212211211111221221222122112122122212212122222111122121211111111111111111111111111111111", "positions_angstrom": [[1.748, 9.95, 15.286], [9.814, 4.797, 10.763], [5.775, 4.204, 5.314], [0.482, 7.724, 5.958], [7.397, 4.171, 7.324], [2.843, 3.777, 9.723], [5.649, 9.344, 10.765], [2.144, 1.038, 11.327], [3.019, 6.057, 12.28], [7.151, 4.893, 5.877], [1.87, 5.605, 8.193], [2.647, 4.184, 8.203], [4.549, 8.046, 6.215], [10.038, 4.964, 7.189], [7.032, 2.815, 9.426], [8.21, 4.718, 11.091], [6.256, 6.711, 9.613], [0.224, 9.252, 5.413], [7.659, 7.513, 9.322], [6.677, 8.81, 7.328], [5.562, 7.706, 10.714], [1.114, 0.074, 5.866], [10.056, 5.0, 5.558], [2.691, 8.866, 8.119], [0.391, 0.531, 7.234], [0.92, 2.103, 11.414], [2.335, 7.48, 12.105], [0.072, 7.45, 7.533], [1.223, 1.496, 5.085], [9.972, 3.461, 9.841], [1.79, 0.223, 12.701], [8.544, 4.627, 5.053], [2.881, 9.31, 9.643], [0.797, 4.043, 5.077], [0.168, 4.678, 12.112], [3.434, 2.932, 5.369], [6.898, 9.932, 9.876], [5.918, 7.465, 6.846], [4.088, 4.281, 7.468], [10.306, 6.548, 5.075], [2.604, 8.068, 10.621], [8.363, 1.619, 7.419], [0.286, 5.98, 8.214], [8.837, 1.861, 11.785], [2.669, 10.062, 5.919], [7.68, 6.195, 14.155], [9.507, 0.617, 8.041], [7.537, 9.067, 8.674], [5.611, 6.534, 8.139], [2.092, 7.518, 5.906], [8.942, 9.605, 8.146], [4.738, 3.371, 6.272], [6.962, 7.614, 14.602], [9.862, 0.929, 9.568], [7.131, 2.637, 7.809], [1.788, 3.089, 7.331], [10.202, 5.987, 9.726], [5.706, 2.26, 7.042], [6.842, 6.506, 5.91], [8.363, 5.775, 15.6], [1.952, 0.074, 10.05], [9.945, 2.078, 10.656], [2.549, 10.015, 13.92], [5.948, 5.217, 10.226], [2.984, 8.536, 13.252], [5.748, 9.864, 12.286], [6.503, 5.171, 13.788], [4.375, 9.864, 9.931], [6.899, 3.902, 10.64], [10.078, 7.607, 13.374], [1.808, 2.898, 5.693], [3.081, 8.616, 6.553], [5.814, 9.307, 16.56], [1.838, 8.689, 24.404], [1.721, 2.328, 20.438], [5.338, 8.687, 24.4], [6.998, 7.998, 18.837], [0.084, 6.256, 20.348], [8.863, -0.139, 20.701], [3.589, 2.29, 23.966], [3.501, 3.522, 13.629], [3.435, 1.244, 20.252], [5.304, 7.752, 20.617], [3.956, 2.783, 19.119], [3.591, 3.759, 22.575], [7.09, 3.758, 22.584], [5.352, 4.14, 18.354], [1.847, 6.246, 24.348], [1.798, 5.105, 20.742], [0.088, 3.762, 22.587], [7.087, 2.285, 23.97], [9.061, 7.612, 20.249], [5.369, 0.336, 20.6], [8.837, 6.245, 24.355], [3.681, 6.586, 20.333], [0.191, 1.117, 20.068], [0.104, 9.995, 18.625], [-0.142, 5.077, 18.651], [1.669, 7.578, 20.193], [1.842, 3.438, 24.396], [7.092, 1.033, 22.384], [8.74, 9.082, 18.927], [3.596, 6.287, 22.389], [0.08, 1.036, 22.389], [8.819, 6.618, 13.066], [5.341, 4.876, 22.872], [0.086, 9.008, 22.59], [7.091, 6.286, 22.393], [5.389, 5.196, 20.681], [3.587, 9.007, 22.583], [8.836, 3.436, 24.404], [8.609, 3.88, 18.954], [3.266, 6.652, 16.978], [3.589, 7.538, 23.976], [1.932, 9.04, 18.845], [0.088, 7.541, 23.983], [8.838, 4.877, 22.879], [1.803, -0.209, 20.7], [5.339, 0.993, 24.336], [7.088, 7.538, 23.98], [3.587, 1.032, 22.384], [5.256, 5.742, 16.994], [7.09, 9.005, 22.585], [5.34, 6.243, 24.349], [10.102, 2.223, 16.306], [0.086, 2.289, 23.974], [9.072, 2.353, 20.195], [5.339, 10.121, 22.866], [0.09, 6.288, 22.398], [8.836, 8.689, 24.408], [1.836, 10.125, 22.872], [5.336, 3.435, 24.396], [6.991, 6.559, 20.322], [9.132, 7.966, 17.294], [0.497, 2.157, 18.145], [8.784, 5.091, 20.769], [1.836, 0.997, 24.34], [8.836, 10.125, 22.873], [7.271, 1.246, 20.304], [1.841, 4.878, 22.874], [3.338, 0.014, 18.668], [8.834, 0.994, 24.347], [6.741, 2.906, 19.348], [8.98, 0.47, 16.09], [9.566, 9.122, 13.719], [3.995, 0.168, 14.258], [1.47, 7.819, 17.265], [-0.011, 5.872, 16.425], [0.273, 7.216, 14.795], [8.443, 2.963, 17.151], [-0.099, 9.177, 15.881], [3.622, 5.354, 18.776], [5.951, 3.219, 11.746], [1.123, 3.421, 13.52], [7.037, 7.135, 16.785], [5.128, 8.714, 14.392], [-0.005, 1.722, 14.355], [0.712, 7.572, 12.246], [2.162, 5.075, 16.736], [3.534, 1.788, 11.503], [1.952, 3.849, 18.796], [4.027, 6.939, 15.194], [3.91, 4.261, 11.416], [6.84, 1.213, 14.368], [7.316, 0.154, 18.608], [4.795, 4.683, 14.958], [8.804, 0.672, 13.531], [3.697, 7.903, 18.613], [6.846, 1.233, 16.47], [0.19, 3.937, 15.508], [5.311, 9.388, 18.74], [7.22, 5.359, 18.629], [5.47, 3.105, 16.655], [5.173, 1.503, 12.922]]}, "run_times": ["melt and quench of 2 cells with the learned potential PET-MAD, 64 runs (174 atoms): 2,222 to 5,512 s each on 4 vCPUs (AMD EPYC, Intel Xeon).", "r²SCAN relaxation, 128 runs (174 atoms): 111 to 937 s each on 16 vCPUs (AMD EPYC, Intel Xeon).", "HSE06 single point, 4 runs (174 atoms): 446 to 554 s each on 16 vCPUs (AMD EPYC)."]}